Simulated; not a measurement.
{"formula": "Nd3TiSb5", "space_group": "P6_3/mcm", "property": "optical response and colour of a metal", "method": {"name": "r²SCAN+rVV10", "program": "our DFT code", "known_error": "In our tests on 21 metals, its reflectance near 633 nm missed the measured one by 4 percentage points in the median, but by 19 to 28 in copper, TiN and AuAl₂, and in an earlier test by 38 in VN."}, "notes": ["The spectrum is that of independent particles, without local fields or spin–orbit coupling. The free electrons' damping isn't calculated, but taken as 0.1 eV. The transitions between bands are smeared by 0.1 eV, and their lifetimes, which would smooth peaks and dips, are left out.", "A reflectance is a flat surface's at normal incidence, and the colour is that of its mirror reflection in daylight. They and ε are means over polarisations. The film is free-standing and has that mean ε, and the sunlight is AM1.5G. The sphere is far smaller than the wavelength, and a value for a range is a mean over photon energy. The dip is the lowest clear local minimum from 390 to 750 nm, and its place is only rough.", "The 4f electrons of Nd are held in the core, so every transition from or to them is missing.", "The lowest plasmon is taken as the first energy at which ε₁ rises through zero with an ε₂ under 2, or under 5 if that zero is sharp. The strongest peak of energy loss can lie far higher. Over 8 eV ε₁ often grazes zero, so the plasmon can be many eV wide, and another zero could have counted. Its energy hasn't been tested against measurement.", "The remaining notes are on the crystal's structure and ground state.", "Nd is calculated as trivalent, with its 4f electrons held in the core, so their moment and levels are left out. Its PAW file is pslibrary's, regenerated with an added f projector that was set by agreement with VASP.", "The ground state's values with spin–orbit coupling are our DFT code's without it, plus the changes that VASP finds in r²SCAN, since our DFT code can't add it with our PAW files that hold 4f electrons in the core."], "structure": {"cell": {"a": 9.427, "c": 6.205}, "sites": [["Nd", "6g", 0.3819, 0, 0.25], ["Ti", "2b", 0, 0, 0], ["Sb", "4d", "1/3", "2/3", 0], ["Sb", "6g", 0.7472, 0, 0.25]], "relaxed_in": "r²SCAN+rVV10", "starting_structure": "a measured one from the Crystallography Open Database"}, "values": {"unscreened_plasma_energy_of_free_electrons_eV": 3.31, "least_unscreened_plasma_energy_over_polarisations_eV": 2.16, "polarisation_of_plasmon_and_onset": "along c", "lowest_plasmon_eV": 15.15, "interband_onset_eV": null, "reflectance_percent": {"450 nm": 49, "550 nm": 50, "633 nm": 54, "650 nm": 53}, "permittivity_at_633_nm": {"ε1": 5.6, "ε2": 23}, "dip_in_reflectance": {"wavelength_nm": 520, "reflectance_percent": 47}, "interband_ε2": {"0.5 eV": 25, "0.75 eV": 29, "1 eV": 21, "1.25 eV": 18, "1.5 eV": 24, "2 eV": 22, "3 eV": 16, "5 eV": 11}, "colour_CIELAB": {"L*": 76, "a*": 4, "b*": 1, "C*": 5}, "sunlight_absorbed_by_an_opaque_piece_percent": 48, "daylight_through_a_10_nm_film_percent": 24, "width_of_hyperbolic_range_eV": 0.0, "absorption_of_a_small_sphere_in_water_um2_per_um3": {"400 to 700 nm": 13, "700 to 1350 nm": 4.5}, "mean_interband_ε2_from_800_to_2500_nm": 24}, "ground_state": {"method": "r²SCAN+rVV10", "program": "our DFT code", "energy_above_hull_meV_per_atom": 30, "magnetic_order_without_4f_moments": "none"}, "notes_on_the_results": {"notes": ["The free electrons' plasma energy is 3.31 eV (2.2 across c and 4.8 along c). The plasmon is given for light polarised along c, where the crystal conducts best. That polarisation's ε₁ first rises through zero at 1.24 eV, but with an ε₂ of 22 that is too damped to count as a plasmon. The lowest zero that is sharp, or has little loss, is the plasmon at 15.15 eV.", "Up to 8 eV, the mean ε₂ of the transitions between bands has a local peak of 23 at 1.6 eV. For light polarised along c, the ε₂ of the transitions between bands is already over 1 at 0.3 eV, the lowest energy that is looked at, so no onset is given. A clear window, in which it stays under 1 just above the plasmon, is looked for only where the plasmon lies under 5 eV.", "At 633 nm, by axis, ε is 11 + 23i across c and −4.3 + 22i along c. Depending on the polarisation, it reflects 51% across c and 59% along c, a contrast of 8 points.", "The absorption of a small sphere of it in water has no strong, clear peak between 0.5 and 5 eV, but rises to 51 μm² per μm³ by 5 eV. The sphere's plasmon needs ε₁ near −3.5 and a small ε₂.", "From 0.41 eV to 1.23 eV, ε₁ is negative for one polarisation and positive for another, and that is the widest of several such stretches. But to count as hyperbolic it has to be larger in size than ε₂ in both, and no such range is 0.05 eV wide. Within that stretch it comes nearest at 0.52 eV, where ε is 16 + 32i across c and −48 + 39i along c."]}, "run_times": {"this_property": ["Our DFT code, r²SCAN+rVV10 single point with independent-particle optics (18 atoms, 175 k-points, 293 bands, k·p interpolation between the k-points): 98 s on 16 vCPUs (AMD EPYC)."]}}